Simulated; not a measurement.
{"title": "First ligand exchange, on hydroxylated α-Al₂O₃(0001), with 15.3 bridging OH per nm²: MoOCl₄ binds at O–H and loses Cl as HCl", "sort": "first ligand exchange", "process": "Steps of this sort occur in a precursor's half-cycle of atomic layer deposition. These molecules and this surface are one of many combinations that were calculated for comparison, and need not be a working process.", "equation": "O–H* + MoOCl₄ → O–MoOCl₃* + HCl", "notation": "A star marks what is bound to the surface.", "surface": "hydroxylated α-Al₂O₃(0001), with 15.3 bridging OH per nm²", "molecules": ["MoOCl₄, tetrachlorooxomolybdenum", "HCl, hydrogen chloride"], "series": [{"series": "on several surfaces: MoOCl₄ binds at X–H and loses Cl as HCl", "what_changes": "the surface", "here": "hydroxylated α-Al₂O₃(0001), with 15.3 bridging OH per nm²"}, {"series": "on hydroxylated α-Al₂O₃(0001), with 15.3 bridging OH per nm²: MOCl₄ binds at O–H and loses Cl as HCl", "what_changes": "the central atom M", "here": "Mo"}, {"series": "on hydroxylated α-Al₂O₃(0001), with 15.3 bridging OH per nm²: a precursor of Mo binds at O–H and loses Cl as HCl", "what_changes": "the rest of the precursor", "here": "MoOCl₄"}], "method": {"slab": "The slab was cut from the bulk crystal, with 4 Al–O₃–Al layers, of which the lowest is held. Each outer Al was replaced by three H. Its back is bare and relaxed. The cell has r²SCAN+rVV10's own lattice constants. For this record DFT relaxed all but the 35 held atoms of the slab's 154 (Al₄₉H₂₁O₈₄), in a periodic cell of 12.58 by 12.58 Å at 120° (1.37 nm²) that is 25 Å high.", "dft": "Plane-wave PAW DFT in our DFT code, with a cutoff of 540 eV (around which the plane waves fade out), the Γ point alone, Gaussian smearing of 0.01 eV and a dipole correction. Each gas is one molecule in a box, at the same cutoff. Structures were converged on r²SCAN+rVV10's own forces, to 0.03 eV/Å unless a doubt says otherwise, by our optimiser, in which a learned potential only chooses the next point. Each energy is then a single point with a search for lower electronic states, magnetic ones included. The values in HSE06-D3(BJ), rev-vdW-DF2 and RPBE are such single points on r²SCAN+rVV10's structures, and not those methods' own minima or saddles. RPBE has no dispersion term, so can put a state that dispersion binds, as it does a large adsorbed molecule, far too high.", "search": "Paths were searched with the potential PET-MAD (PET-MAD-S 1.6, learned from r²SCAN without spin), with D3(BJ) added. From 28 choices of reacting atoms it relaxed 200 poses with the bonds half made, tried to climb from 32 of them to saddles, and drove the bonds from 20 other starts, and found 29 paths, repeats included. The choices were of these sorts: at an OH bonded to two Al, with that group's own hydrogen; at an OH bonded to two Al, with the proton of a neighbour, an OH bonded to two Al; at an OH bonded to two Al, with that group's own hydrogen, from a start that also touches an OH bonded to two Al. A second learned potential made 176 further searches for saddles and relaxed 200 poses of the adsorbed gas. The path that is given began as the second potential's proposal. 6 of the lowest paths were then tried in DFT. Each saddle has a negative curvature in DFT, and was followed down on both sides. A lower path, or another reaction altogether, may exist. Any barrier between the gas and the path's start wasn't searched for in DFT.", "zero_point_terms": "They are harmonic, from the vibrations of 14 atoms at and around the reacting bonds, with all the others held. Each is for r²SCAN+rVV10's own states, and needn't suit a method whose value is between others.", "warnings": "The optimiser's points go through the program's interface for dynamics, which can warn of a trajectory's energy whenever the search jumps to an unrelated structure. A real change of electronic state at a given structure shows against its single point, and is then listed as a doubt."}, "known_errors": ["This sort of step missed our check against measurements. Against 4 measured apparent activation energies, of silanes with silica's OH and of water with Al–CH₃, with zero-point terms added, r²SCAN+rVV10 was off by 0.27 eV on average (31% of their mean size), and too low in 2. On the same structures the error was 0.26 eV (30%) in HSE06-D3(BJ), 0.28 eV (33%) in rev-vdW-DF2, 0.48 eV (56%) in RPBE. Of 5 differences over 0.3 eV between those cases, r²SCAN+rVV10 had the right sign in 3, and was off by 0.45 eV (55%) on average. One reference was measured in supercritical CO₂, and one is our slope through two measured rates. No barrier of a metal precursor, or on a nitride, was checked. As a rough test of energies, one molecule's ligand exchanges in r²SCAN+rVV10 released this share of a whole cycle's measured heat, which includes the film's condensation: 72% for Al₂O₃.", "In 97 random steps of this kind, searched with one potential, a second search with twice the tries found a path more than 0.1 eV lower, or one with no barrier, in 16, where barriers averaged 0.9 eV. Three slower ones hadn't ended, and neither search can find a mechanism that wasn't among its routes.", "On our structures, mostly of non-metals, VASP's single points repeated 133 of r²SCAN+rVV10's barriers to 0.008 eV on average (1% of their mean size), and 159 reaction energies to 0.012 eV (1%). A finer k-mesh moved such values by under 0.01 eV on average (under 1%), and by 0.17 eV at most.", "Energies are electronic ones, extrapolated to no smearing, with no zero-point, thermal or entropy terms and no spin–orbit coupling. They hold for this slab and coverage, and the slab's size wasn't varied for this case."], "doubts": ["Some of these results are doubtful; see the notes after them."], "reacting_bonds": {"site_and_mechanism": "at an OH bonded to two Al, with the proton of a neighbour, an OH bonded to two Al", "bonds_to_form": ["H144–Cl157", "Mo155–O128"], "bonds_to_break": ["O124–H144"], "pairs_that_the_search_drew_together": ["H151–O124"], "bonds_free_to_break_or_stay": ["Mo155–Cl157", "O128–H151"]}, "outcome": "Two saddles were found on the path. The path's largest rise is from intermediate 1 to the products apart.", "values": [{"quantity": "barrier"}, {"quantity": "saddle's energy from the gas"}, {"quantity": "reverse barrier, out of an earlier well"}, {"quantity": "largest rise", "definition": "Each method's own largest rise from one state to a later one, between the reactants and the products, among the states that it calculated. In r²SCAN+rVV10 it's from intermediate 1 to the products apart.", "eV": {"r²SCAN+rVV10": 0.92, "HSE06-D3(BJ)": 0.85, "rev-vdW-DF2": 0.85, "RPBE": 1.02}, "agreement": "The slab's 3 methods with dispersion span 0.07 eV, or 8% of r²SCAN+rVV10's value.", "zero_point_term_to_add_eV": {"r²SCAN+rVV10": -0.12}}, {"quantity": "adsorption energy", "definition": "The energy of the path's start less that of the reactants apart. It's negative where the gas binds. Only places near the reacting sites were searched.", "eV": {"r²SCAN+rVV10": -0.87, "HSE06-D3(BJ)": -1.01, "rev-vdW-DF2": -0.77, "RPBE": 0.53}, "agreement": "The slab's 3 methods with dispersion agree on the sign, and span 0.24 eV, or 28% of r²SCAN+rVV10's value. RPBE, without dispersion, has the opposite sign to r²SCAN+rVV10.", "zero_point_term_to_add_eV": {"r²SCAN+rVV10": -0.02}}, {"quantity": "reaction energy", "definition": "The energy of the products apart less that of the reactants apart. It's negative where the step releases energy. The surface after was relaxed from this path's end, and may not be in its lowest form.", "eV": {"r²SCAN+rVV10": -0.22, "HSE06-D3(BJ)": -0.51, "rev-vdW-DF2": -0.21, "RPBE": 0.4}, "agreement": "The slab's 3 methods with dispersion agree on the sign, and span 0.30 eV, or 136% of r²SCAN+rVV10's value. RPBE, without dispersion, has the opposite sign to r²SCAN+rVV10.", "zero_point_term_to_add_eV": {"r²SCAN+rVV10": -0.15}}, {"quantity": "reaction energy to the lowest product found", "definition": "The same equation's energy, to the lowest product of a separate search over sites and conformers, which a learned potential proposed and DFT relaxed. No path to that product was calculated. This case's series take this value. Its route or site, before it relaxed: at an OH bonded to two Al, with that group's own hydrogen, from a start that also touches an OH bonded to two Al. It's the lower of the two in r²SCAN+rVV10, but in RPBE the product of the plain reaction energy lies lower.", "eV": {"r²SCAN+rVV10": -0.87, "HSE06-D3(BJ)": -1.05, "rev-vdW-DF2": -0.74, "RPBE": 0.53}, "agreement": "The slab's 3 methods with dispersion agree on the sign, and span 0.31 eV, or 36% of r²SCAN+rVV10's value. RPBE, without dispersion, has the opposite sign to r²SCAN+rVV10."}, {"quantity": "reaction energy before anything leaves", "definition": "The energy of the path's end less that of the reactants apart.", "eV": {"r²SCAN+rVV10": -0.79, "HSE06-D3(BJ)": -1.07, "rev-vdW-DF2": -0.74, "RPBE": 0.39}, "agreement": "The slab's 3 methods with dispersion agree on the sign, and span 0.33 eV, or 42% of r²SCAN+rVV10's value. RPBE, without dispersion, has the opposite sign to r²SCAN+rVV10.", "zero_point_term_to_add_eV": {"r²SCAN+rVV10": -0.09}}, {"quantity": "desorption energy of what leaves", "definition": "The energy of the products apart less that of the path's end. It includes the surface's relaxation afterwards, and no barrier to it was searched for.", "eV": {"r²SCAN+rVV10": 0.57, "HSE06-D3(BJ)": 0.56, "rev-vdW-DF2": 0.53, "RPBE": 0.02}, "agreement": "The slab's 3 methods with dispersion agree on the sign, and span 0.04 eV, or 7% of r²SCAN+rVV10's value.", "zero_point_term_to_add_eV": {"r²SCAN+rVV10": -0.06}}], "notes": ["DFT's first path began with a bond already parted or formed, and the way there raised its top to -0.41 eV from the reactants apart in r²SCAN+rVV10. It then tried the proposed paths that start whole and whose saddles lay below that. That gave a path whose saddles and end reach -0.63 eV, and whose last energy, with any further reactions, is -0.52 eV. It was less sound or not clearly better, so this record gives the first. The first's last energy is -0.22 eV."], "states": {"about": "All of these are r²SCAN+rVV10's, unless a key names another method. An atom's number is its place in the cell, and a bonded neighbour is any atom within about 1.3 times the sum of the covalent radii, which at a saddle can be a mere contact. Energies count from the surface before the step, with any arriving gas far away. An imaginary wavenumber is from DFT's curvature along a direction that the optimiser's model gave, so its size is a lower limit. Stiff vibrations are the harmonic ones above 1300 cm⁻¹, of the atoms around the reacting bonds alone. A slab's gap and edges are those of the whole thin slab at its k-points, surface states and underside included, so they aren't the material's own. Where a molecule has no bound empty level, its LUMO is a state of its box. The dipole is the whole cell's, and is positive where its positive end is on top.", "in_order": [{"state": "the surface before the step", "is": "a minimum", "lengths_Å": {"O124–H144": 0.96, "H151–O124": 2.08, "O128–H151": 0.97}, "stiff_vibrations_per_cm": [3614, 3893], "bonded_neighbours_Å": {"O124": "H144 0.96, Al110 1.82, Al103 1.93", "H144": "O124 0.96", "H151": "O128 0.97"}, "bader_charges_e": {"O124": -1.44, "O128": -1.5, "H144": 0.57, "H151": 0.62}, "gap_eV": {"r²SCAN+rVV10": 5.0, "HSE06-D3(BJ)": 5.69}, "band_edges_from_the_vacuum_eV": {"r²SCAN+rVV10": {"highest_filled": -5.57, "lowest_empty": -0.57}, "HSE06-D3(BJ)": {"highest_filled": -6.32, "lowest_empty": -0.63}}, "dipole_e_Å": 0.84}, {"state": "the arriving gas", "is": "a molecule of MoOCl₄", "lengths_Å": {"Mo155–Cl157": 2.29}, "bonded_neighbours_Å": {"Mo155": "O156 1.65, Cl160 2.29, Cl157 2.29, Cl159 2.29, Cl158 2.29", "Cl157": "Mo155 2.29"}, "bader_charges_e": {"Mo155": 2.39, "Cl157": -0.44}, "homo_lumo_gap_eV": {"r²SCAN+rVV10": 1.66, "HSE06-D3(BJ)": 2.49}}, {"state": "the path's start", "is": "a minimum", "energy_eV": -0.87, "lengths_Å": {"H144–Cl157": 2.54, "Mo155–O128": 2.04, "O124–H144": 0.96, "H151–O124": 2.4, "Mo155–Cl157": 2.36, "O128–H151": 1.01}, "stiff_vibrations_per_cm": [2997, 3856], "bonded_neighbours_Å": {"O124": "H144 0.96, Al110 1.80, Al103 1.89", "O128": "H151 1.01, Mo155 2.04, Al109 2.10", "H144": "O124 0.96", "H151": "O128 1.01", "Mo155": "O156 1.68, O128 2.04, Cl159 2.29, Cl157 2.36, Cl160 2.36, Cl158 2.46", "Cl157": "Mo155 2.36"}, "bader_charges_e": {"O124": -1.46, "O128": -1.26, "H144": 0.59, "H151": 0.65, "Mo155": 2.52, "Cl157": -0.52, "sum over the atoms from the gas": -0.31}, "gap_eV": {"r²SCAN+rVV10": 1.08, "HSE06-D3(BJ)": 2.02}, "dipole_e_Å": -0.26, "other_bonds_since_the_reactants": "Al100–O128 parted"}, {"state": "saddle 1", "is": "a saddle", "energy_eV": -0.4, "lengths_Å": {"H144–Cl157": 2.69, "Mo155–O128": 1.91, "O124–H144": 0.97, "H151–O124": 1.25, "Mo155–Cl157": 2.4, "O128–H151": 1.25}, "angles_deg": {"O124–H144–Cl157": 115, "Mo155–Cl157–H144": 86, "Cl157–Mo155–O128": 90, "H151–O128–Mo155": 117}, "imaginary_wavenumber_per_cm": 1003, "stiff_vibrations_per_cm": [1612, 3723], "bonded_neighbours_Å": {"O124": "H144 0.97, H151 1.25, Al110 1.89, Al103 2.18", "O128": "H151 1.25, Mo155 1.91, Al109 2.35", "H144": "O124 0.97", "H151": "O124 1.25, O128 1.25", "Mo155": "O156 1.69, O128 1.91, Cl159 2.32, Cl160 2.37, Cl157 2.40, Cl158 2.52", "Cl157": "Mo155 2.40"}, "bader_charges_e": {"O124": -1.37, "O128": -1.17, "H144": 0.61, "H151": 0.64, "Mo155": 2.53, "Cl157": -0.56}, "gap_eV": {"r²SCAN+rVV10": 1.69, "HSE06-D3(BJ)": 2.56}, "dipole_e_Å": -0.71}, {"state": "intermediate 1", "is": "a minimum", "energy_eV": -1.14, "lengths_Å": {"H144–Cl157": 1.89, "Mo155–O128": 1.81, "O124–H144": 1.01, "H151–O124": 1.04, "Mo155–Cl157": 2.46, "O128–H151": 2.58}, "stiff_vibrations_per_cm": [1674, 2487, 2969], "bonded_neighbours_Å": {"O124": "H144 1.01, H151 1.04, Al110 1.93, Al103 2.05", "O128": "Mo155 1.81, Al109 1.99", "H144": "O124 1.01", "H151": "O124 1.04", "Mo155": "O156 1.70, O128 1.81, Cl159 2.34, Cl160 2.37, Cl157 2.46, Cl158 2.56", "Cl157": "Mo155 2.46"}, "bader_charges_e": {"O124": -1.41, "O128": -1.11, "H144": 0.62, "H151": 0.66, "Mo155": 2.54, "Cl157": -0.58}, "gap_eV": {"r²SCAN+rVV10": 2.07, "HSE06-D3(BJ)": 2.98}, "dipole_e_Å": -0.93, "other_bonds_since_the_reactants": "Al100–O128 parted"}, {"state": "saddle 2", "is": "a saddle", "energy_eV": -0.65, "lengths_Å": {"H144–Cl157": 1.5, "Mo155–O128": 1.8, "O124–H144": 1.26, "H151–O124": 0.99, "Mo155–Cl157": 3.48, "O128–H151": 2.59}, "angles_deg": {"O124–H144–Cl157": 175, "Mo155–Cl157–H144": 79, "Cl157–Mo155–O128": 97, "H151–O128–Mo155": 105}, "imaginary_wavenumber_per_cm": 82, "stiff_vibrations_per_cm": [1415, 3300], "bonded_neighbours_Å": {"O124": "H151 0.99, H144 1.26, Al110 1.87, Al103 1.99", "O128": "Mo155 1.80, Al109 2.03", "H144": "O124 1.26, Cl157 1.50", "H151": "O124 0.99", "Mo155": "O156 1.69, O128 1.80, Cl160 2.29, Cl159 2.33, Cl158 2.41", "Cl157": "H144 1.50"}, "bader_charges_e": {"O124": -1.43, "O128": -1.08, "H144": 0.52, "H151": 0.64, "Mo155": 2.5, "Cl157": -0.62}, "gap_eV": {"r²SCAN+rVV10": 1.85, "HSE06-D3(BJ)": 2.77}, "dipole_e_Å": -0.67, "other_bonds_since_the_reactants": "Al100–O128 parted"}, {"state": "the path's end", "is": "a minimum", "energy_eV": -0.79, "lengths_Å": {"H144–Cl157": 1.37, "Mo155–O128": 1.78, "O124–H144": 1.53, "H151–O124": 0.98, "Mo155–Cl157": 4.18, "O128–H151": 2.65}, "stiff_vibrations_per_cm": [1830, 3472], "bonded_neighbours_Å": {"O124": "H151 0.98, Al110 1.84, Al103 1.96", "O128": "Mo155 1.78, Al109 2.05", "H144": "Cl157 1.37", "H151": "O124 0.98", "Mo155": "O156 1.67, O128 1.78, Cl159 2.34, Cl158 2.35, Cl160 2.35", "Cl157": "H144 1.37"}, "bader_charges_e": {"O124": -1.45, "O128": -1.06, "H144": 0.45, "H151": 0.63, "Mo155": 2.48, "Cl157": -0.51}, "gap_eV": {"r²SCAN+rVV10": 1.98, "HSE06-D3(BJ)": 3.07}, "dipole_e_Å": -0.5, "other_bonds_since_the_reactants": "Al100–O128 parted"}, {"state": "the surface after the step", "is": "a minimum", "lengths_Å": {"Mo155–O128": 1.78, "H151–O124": 0.97, "O128–H151": 2.63}, "stiff_vibrations_per_cm": [3647], "bonded_neighbours_Å": {"O124": "H151 0.97, Al110 1.80, Al103 1.89", "O128": "Mo155 1.78, Al109 2.08", "H151": "O124 0.97", "Mo155": "O156 1.67, O128 1.78, Cl160 2.35, Cl158 2.35, Cl159 2.35"}, "bader_charges_e": {"O124": -1.49, "O128": -1.03, "H151": 0.61, "Mo155": 2.49}, "gap_eV": {"r²SCAN+rVV10": 1.87, "HSE06-D3(BJ)": 2.96}, "band_edges_from_the_vacuum_eV": {"r²SCAN+rVV10": {"highest_filled": -6.98, "lowest_empty": -5.11}, "HSE06-D3(BJ)": {"highest_filled": -7.76, "lowest_empty": -4.79}}, "dipole_e_Å": -0.24, "other_bonds_since_the_reactants": "Al100–O128 parted"}, {"state": "the leaving gas", "is": "a molecule of HCl", "lengths_Å": {"H144–Cl157": 1.28}, "stiff_vibrations_per_cm": [2971], "bonded_neighbours_Å": {"H144": "Cl157 1.28", "Cl157": "H144 1.28"}, "bader_charges_e": {"H144": 0.29, "Cl157": -0.29}, "homo_lumo_gap_eV": {"r²SCAN+rVV10": 7.77, "HSE06-D3(BJ)": 8.29}}]}, "structures": {"about": "Positions in Å of the reacting groups and the atoms that hold them, with the vacuum along +z. The slab is periodic in its plane, so two bonded atoms may be printed a cell apart. The minima and saddles are r²SCAN+rVV10's.", "the path's start": "Al103 5.41 8.30 11.40; Al109 3.62 3.08 11.75; Al110 2.71 7.78 11.73; O124 4.25 7.31 12.53; O128 3.55 4.50 13.30; H144 4.39 7.42 13.48; H151 4.40 4.98 13.06; Mo155 3.23 4.37 15.31; O156 1.63 3.96 14.99; Cl157 2.88 6.70 15.39; Cl158 5.64 4.86 15.52; Cl159 3.10 4.36 17.59; Cl160 3.91 2.11 15.38", "saddle 1": "Al103 5.44 8.28 11.34; Al109 3.62 3.11 11.71; Al110 2.67 7.78 11.71; O124 4.16 7.12 12.67; O128 3.45 4.84 13.29; H144 4.31 7.46 13.56; H151 3.95 5.92 12.92; Mo155 3.15 4.61 15.17; O156 1.61 3.94 15.01; Cl157 2.36 6.88 15.32; Cl158 5.45 5.61 15.42; Cl159 3.12 4.70 17.49; Cl160 4.18 2.49 15.37", "saddle 2": "Al103 5.44 8.32 11.36; Al109 3.60 3.09 11.79; Al110 2.71 7.76 11.70; O124 4.28 7.27 12.58; O128 3.28 4.30 13.38; H144 4.44 7.51 13.80; H151 4.63 6.35 12.54; Mo155 3.08 4.57 15.15; O156 2.05 5.90 15.08; Cl157 4.65 7.67 15.28; Cl158 5.44 4.12 15.35; Cl159 3.26 4.67 17.47; Cl160 1.71 2.76 15.41", "the path's end": "Al103 5.43 8.32 11.39; Al109 3.60 3.07 11.78; Al110 2.73 7.77 11.73; O124 4.28 7.33 12.63; O128 3.28 4.25 13.42; H144 4.54 7.79 14.07; H151 4.60 6.40 12.63; Mo155 3.15 4.48 15.19; O156 2.59 6.04 15.30; Cl157 4.85 8.29 15.30; Cl158 5.49 4.42 15.41; Cl159 3.27 3.82 17.43; Cl160 1.22 3.14 15.25"}, "notes_on_the_results": {"doubts": ["This path's product lies 0.7 eV above the lowest that was found in r²SCAN+rVV10, so the rise to it is this path's alone, and the step's may be far lower.", "The barrier counts from intermediate 1, in which a bond has already changed, and which lies 0.27 eV below the whole adsorbed gas."]}, "run_times": ["search for the step's paths with the learned potential PET-MAD and D3(BJ) (160 atoms): 4,241 s on 16 vCPUs (Intel Xeon).", "first guesses at the step's saddles with the learned potential PET-MAD and D3(BJ) (160 atoms): 831 s on 16 vCPUs (AMD EPYC).", "searches for saddles and their ends with a learned potential, and not DFT, 3 runs (160 atoms): 20 to 361 s each on one shared H100.", "turning groups about their bonds, with no energies: 3 s on 4 vCPUs (AMD EPYC).", "relaxations with a learned potential, and not DFT, 2 runs (158 to 160 atoms): 27 to 48 s each on one shared H100.", "checks of the proposed structures with the learned potential PET-MAD and D3(BJ), 2 runs (160 atoms): 31 to 523 s each on 8 vCPUs (AMD EPYC).", "r²SCAN+rVV10 relaxation in our DFT code, with the learned potential PET-MAD choosing the steps, 14 runs (154 to 160 atoms): 34 to 369 s each on 16 vCPUs (AMD EPYC, Intel Xeon).", "r²SCAN+rVV10 single point in our DFT code, with a search for lower electronic states, 30 runs (154 to 160 atoms): 48 to 669 s each on 16 vCPUs (AMD EPYC, Intel Xeon).", "r²SCAN+rVV10 relaxation of a molecule in our DFT code, with the learned potential PET-MAD choosing the steps, 3 runs (2 to 6 atoms): 22 to 42 s each on 8 vCPUs (Intel Xeon).", "r²SCAN+rVV10 single point of a molecule in our DFT code, with a search for lower electronic states, 3 runs (2 to 6 atoms): 18 to 60 s each on 8 vCPUs (AMD EPYC, Intel Xeon).", "r²SCAN+rVV10 search for saddles and their ends in our DFT code, with the learned potential PET-MAD choosing the steps, 5 runs (160 atoms): 1,043 to 11,499 s each on 16 vCPUs (AMD EPYC).", "search for the lowest product with the learned potential PET-MAD and D3(BJ) (160 atoms): 874 s on 16 vCPUs (AMD EPYC).", "rev-vdW-DF2 single point in our DFT code, with a search for lower electronic states, 2 runs (154 to 158 atoms): 30 to 60 s each on 16 vCPUs (AMD EPYC).", "RPBE single point in our DFT code, with a search for lower electronic states, 2 runs (154 to 158 atoms): 27 to 47 s each on 16 vCPUs (AMD EPYC).", "HSE06-D3(BJ) single point in our DFT code, with a search for lower electronic states (158 atoms): 15 s on one H200.", "ωB97M-V single point in our DFT code, with a search for lower electronic states (158 atoms): 28 s on one H200.", "rev-vdW-DF2 single point of a molecule in our DFT code, with a search for lower electronic states, 3 runs (2 to 6 atoms): 16 to 39 s each on 8 vCPUs (AMD EPYC, Intel Xeon).", "RPBE single point of a molecule in our DFT code, with a search for lower electronic states, 3 runs (2 to 6 atoms): 9 to 21 s each on 8 vCPUs (AMD EPYC, Intel Xeon).", "HSE06-D3(BJ) single point of a molecule in our DFT code, with a search for lower electronic states, 3 runs (2 to 6 atoms): 23 to 36 s each on 8 vCPUs (AMD EPYC, Intel Xeon).", "HSE06-D3(BJ) single point in our DFT code, with a search for lower electronic states (154 atoms): 18 s on one H100.", "rev-vdW-DF2 single points on 6 structures in our DFT code, with a search for lower electronic states (160 atoms): 357 s on 16 vCPUs (AMD EPYC).", "RPBE single points on 6 structures in our DFT code, with a search for lower electronic states (160 atoms): 303 s on 16 vCPUs (AMD EPYC).", "HSE06-D3(BJ) single points on 6 structures in our DFT code, with a search for lower electronic states (160 atoms): 72 s on one H200.", "r²SCAN+rVV10 force constants by finite differences in our DFT code, 12 runs (154 to 160 atoms): 337 to 1,142 s each on 16 vCPUs (AMD EPYC).", "r²SCAN+rVV10 force constants by finite differences in our DFT code, 3 runs (2 to 6 atoms): 39 to 194 s each on 8 vCPUs (AMD EPYC, Intel Xeon).", "rev-vdW-DF2 single points on 5 structures in our DFT code, with a search for lower electronic states (160 atoms): 282 s on 16 vCPUs (AMD EPYC).", "RPBE single points on 5 structures in our DFT code, with a search for lower electronic states (160 atoms): 131 s on 16 vCPUs (AMD EPYC).", "HSE06-D3(BJ) single points on 5 structures in our DFT code, with a search for lower electronic states (160 atoms): 82 s on one H200."]}